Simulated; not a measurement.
{"formula": "Au2Sb3Xe2F19", "space_group": "P-1", "property": "surface energy and band edges", "of": {"face": "(0 0 1)", "terminations": ["F, with F at 0.46 Å and Sb at 0.64 Å beneath it as cut", "Xe, with F at 0.43 Å beneath it as cut"]}, "method": {"name": "r²SCAN+rVV10 on a slab", "program": "dft"}, "notes": ["The cut breaks 2.0 Sb–F (1.95 Å) bonds per nm², for the two new faces together.", "The slab's two sides differ, so its energy and stress are their means, and any pair of numbers is in the order of the terminations.", "The slab is bare and stoichiometric. A learned potential (PET-OMat) chose its cut.", "The values leave out spin–orbit coupling."], "caution": "Some of these results are doubtful; see the notes after them.", "structure": {"cell": {"a": 6.37, "b": 8.586, "c": 9.074, "alpha": 98.62, "beta": 100.2, "gamma": 112.44}, "sites": [["Au", "2i", 0.0332, 0.7168, 0.6507], ["Sb", "1a", 0, 0, 0], ["Sb", "2i", 0.4729, 0.247, 0.6165], ["Xe", "2i", 0.2537, 0.6197, 0.8656], ["F", "1g", 0, 0.5, 0.5], ["F", "2i", 0.0311, 0.9523, 0.7898], ["F", "2i", 0.1419, 0.2413, 0.0206], ["F", "2i", 0.1577, 0.2408, 0.5479], ["F", "2i", 0.2269, 0.7442, 0.3121], ["F", "2i", 0.2941, 0.0003, 0.0738], ["F", "2i", 0.321, 0.004, 0.5822], ["F", "2i", 0.4006, 0.5081, 0.3487], ["F", "2i", 0.4249, 0.273, 0.816], ["F", "2i", 0.4886, 0.2297, 0.4101]], "relaxed_in": "r²SCAN+rVV10", "starting_structure": "a calculated one from the Materials Project", "slab": {"atoms": 78, "thickness_A": 26.0, "surface_cell": {"a": 6.37, "b": 8.59, "gamma": 112.4}}}, "values": {"mean_surface_energy_J_per_m2": null, "ionisation_energy_eV": null, "electron_affinity_eV": null}, "ground_state": {"method": "r²SCAN+rVV10", "program": "dft", "energy_above_hull_meV_per_atom": 1, "magnetic_order": "none"}, "notes_on_the_results": {"notes": ["As cut, the slab has an electric field inside, from a polar cut or from charge that passes between its sides, and it wasn't relaxed. Another termination of this face needn't have one. Such a field tilts a slab's levels, and makes its energy depend on its thickness. So its figures are unreliable, and none is given as a value.", "The remaining notes are on the crystal's structure and ground state.", "In our tests on compounds of Rh, Ir, Pd, Pt or Au with oxygen or a halogen, so narrow a gap in r²SCAN+rVV10 was typically 45 to 65% narrower than HSE06's, which may itself be too wide."], "on_the_method": {"known_error": "None applies, since it gives no value."}}, "run_times": {"this_property": ["The learned potential PET-OMat, first guess at the structure, which DFT may not use (26 atoms): 12 s on 4 vCPUs (Intel Xeon).", "The learned potential PET-OMat, screening and relaxations of candidate slabs, 5 runs: from 2.0 min (at most 128 atoms, 1 face) to 13 min (at most 128 atoms, 15 faces) on 16 vCPUs, summing to 26 min.", "r²SCAN+rVV10 relaxation in a fixed cell, 6 runs (cell with vacuum): from 47 s (78 atoms, 6 k-points, 7 steps) to 5.8 min (156 atoms, 6 k-points, 8 steps) on 16 vCPUs, summing to 19 min.", "r²SCAN+rVV10 single point, 18 runs: from 23 s (52 atoms, 6 k-points, cell with vacuum) to 10 min (78 atoms, 63 k-points, cell with vacuum) on 16 vCPUs, summing to 41 min.", "r²SCAN+rVV10 single point with band energies, 5 runs: from 5 s (26 atoms, 40 k-points, bands at 1 k-point) to 5.9 min (130 atoms, 9 k-points, bands at 14 k-points, cell with vacuum) on 16 vCPUs, summing to 11 min.", "HSE06 single point with band energies (26 atoms, 40 k-points, bands at 5 k-points): 44 s on 32 vCPUs (Intel Xeon).", "HSE06 single point, 3 runs (cell with vacuum): from 3.6 min (52 atoms, 6 k-points) to 9.1 min (104 atoms, 4 k-points) on 16 vCPUs (Intel Xeon), summing to 17 min.", "Together these used 31 vCPU-hours.", "These runs were for 5 cuts of its faces together."]}}